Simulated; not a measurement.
{"molecule": "CF2I", "what": "The cross section and rate for the ionisation of difluoroiodomethyl radical by electrons, with its polarisability, in the gas", "formula": "CF2I", "about": "Each species is calculated as one molecule in vacuum, in its lowest form found. Molecules are chosen to fill series, and some have never been made.", "series": ["The ions of MF2I, in the gas", "The ions of CIX2, in the gas", "The ions of CF2X, in the gas", "The ions of CFₙI, in the gas", "The ions of CF₃₋ₙIₙ, in the gas", "The ions of CF2Iₙ, in the gas"], "method": {"structure": "The lowest form found of the neutral, a doublet, from starts that the learned potential OrbMol-v2 proposed. It was relaxed in ωB97X-D3(BJ), in PySCF.", "cross_section": "The binary-encounter-Bethe (BEB) model of Kim and Rudd (Phys. Rev. A 50, 3954), a formula with no fitted constant, on the binding and kinetic energies of Hartree–Fock orbitals from PySCF 2.15.1. Those are in def2-TZVP. The level with the largest share (66%) of the orbital that ωB97X-D3(BJ)'s ion lacks is moved to ωB97M-V's vertical ionisation energy, as is any that lies above that, and the others keep Hartree–Fock's energies, which are often too deep. The rates depend strongly on those levels, so they're rougher than the peak. It's the total over all the ions that a collision gives, but leaves out excitation followed by autoionisation. Orbitals of like energies are listed together. Atoms beyond Ne have that basis uncontracted, and SBKJC core potentials, after Huo and Kim (Chem. Phys. Lett. 319, 576). Ionisation from those cores is left out.", "on_G₀W₀'s_levels": "The same sum, on ωB97X-D3(BJ)'s orbitals in that basis, with their binding energies from PySCF's G₀W₀ (density-fitted, by analytic continuation), and with no level moved. Each estimates a band of the photoelectron spectrum, without spin–orbit coupling, though beyond about 20 eV a real band often breaks up into satellites. Levels that DFT puts deeper than 40 eV only keep DFT's energies, and are marked so. A level's make-up is Löwdin's, in the free atoms' orbitals. Each spin has levels of its own, which only roughly stand for the ion's multiplets.", "dipole_and_polarisability": "ωB97M-V without its VV10 term, in PySCF, with all electrons in x2c-TZVPPall and diffuse functions. The polarisability is the electronic part alone, from the dipole in small static fields."}, "checks_against_measurements": ["On 13 measured peak cross sections of main-group molecules (etchants, CO2 and halides of Si, Ga, Ge and Sn), BEB on Hartree–Fock's levels is off by a mean of 1.54 Å² (20.6%), and it misses the limits that were set beforehand (20% in values, 50% in their differences, and 85% of those with the right sign). Its mean signed error is -9.8%, and its largest is 3.71 Å². Its differences between related molecules are 38% off, and 10 of the 11 that are clearly not zero have the right sign. On those 13, BEB on G₀W₀'s levels is off by 22.7%, and misses the limits too. On 7 more (alcohols, oxides of nitrogen and C2H2), which are too few to judge, the two are off by 12.5% and 20.6%, or 16.1% and 19.5% with a rough value for SiMe4.", "The rates, and the cross sections away from the peak, aren't checked.", "On 240 measured photoelectron bands up to 20 eV, of 50 small closed-shell molecules with no metal (matched in order), G₀W₀ is off by a mean of 0.24 eV (1.6%) and at most 1.0 eV, which passes the limit of 3% that was set beforehand. On 58 measured first bands of closed shells, many with heavy atoms, G₀W₀ is off by a mean of 0.15 eV (1.3%) and at most 0.5 eV, which passes the limit of 3% that was set beforehand. Radicals' aren't checked.", "On 16 measured polarisabilities (of hydrides, halides, three metallocenes and OsO4), ωB97M-V is off by a mean of 0.31 Å³ (3.6%), which passes the limit of 6% that was set beforehand, as do its trends. It had no case like this one, so this counts as unchecked."], "vertical_ionisation_energy_eV": {"ωB97M-V": 9.1, "PBE0-D3(BJ)": 9.27, "r²SCAN-D4": 9.2, "B2GP-PLYP-D3(BJ)": 9.18, "CCSD(T)": 9.1}, "Hartree–Fock_orbitals_[binding_eV,kinetic_eV,electrons]": [[10.4, 26.6, 1, "moved to the ionisation energy"], [11.0, 14.8, 3], [12.1, 38.4, 1], [14.5, 40.6, 1], [16.0, 54.1, 1], [18.5, 90.6, 3], [19.5, 88.9, 1], [20.2, 75.7, 1], [20.8, 67.3, 2], [21.9, 70.1, 1], [22.0, 79.2, 2], [24.2, 55.9, 1], [24.7, 46.2, 1], [26.7, 40.3, 1], [27.7, 48.7, 1], [44.9, 105.8, 2], [46.7, 95.9, 2], [311.9, 436.4, 2], [717.2, 1013.4, 4]], "BEB_cross_section_Å²": {"10 eV": 0.083, "12 eV": 0.515, "15 eV": 1.56, "20 eV": 3.05, "30 eV": 5.36, "50 eV": 7.37, "70 eV": 7.89, "100 eV": 7.79, "200 eV": 6.39, "500 eV": 3.89, "1000 eV": 2.4}, "its_peak": {"eV": 78, "Å²": 7.92}, "BEB_rate_coefficient_for_Maxwellian_electrons_m³_per_s": {"kT = 2 eV": {"value": 2.6e-16, "with_the_methods'_highest_and_lowest_ionisation_energies": [2.5e-16, 2.6e-16]}, "kT = 3 eV": {"value": 2e-15, "with_the_methods'_highest_and_lowest_ionisation_energies": [1.9e-15, 2e-15]}, "kT = 5 eV": {"value": 1.2e-14, "with_the_methods'_highest_and_lowest_ionisation_energies": [1.1e-14, 1.2e-14]}, "kT = 10 eV": {"value": 5.6e-14, "with_the_methods'_highest_and_lowest_ionisation_energies": [5.6e-14, 5.6e-14]}}, "on_G₀W₀'s_levels": {"G₀W₀_levels_[binding_eV,kinetic_eV,electrons,make-up]": [[9.4, 45.8, 1, "39% I 5p, 33% C 2p"], [10.7, 16.4, 3, "95% I 5p"], [11.2, 26.5, 1, "75% I 5p"], [13.8, 49.9, 1, "38% I 5p, 35% F 2p"], [14.5, 56.6, 1, "43% F 2p, 30% I 5p"], [16.1, 91.7, 3, "99% F 2p"], [16.8, 89.6, 1, "99% F 2p"], [18.0, 72.0, 1, "80% F 2p"], [18.4, 61.9, 2, "64% F 2p"], [18.9, 67.9, 1, "71% F 2p, 25% C 2p"], [20.0, 81.5, 2, "78% F 2p"], [22.0, 65.7, 2, "51% F 2p, 24% I 5s"], [23.5, 29.3, 1, "55% I 5s"], [23.9, 33.1, 1, "50% I 5s"], [38.5, 106.5, 2, "82% F 2s"], [40.3, 95.0, 2, "73% F 2s"], [285.4, 435.9, 2, "100% C 1s", "DFT's"], [675.5, 1012.8, 4, "100% F 1s", "DFT's"]], "BEB_cross_section_Å²": {"10 eV": 0.0336, "12 eV": 0.512, "15 eV": 1.57, "20 eV": 3.27, "30 eV": 5.92, "50 eV": 8.15, "70 eV": 8.71, "100 eV": 8.61, "200 eV": 7.06, "500 eV": 4.29, "1000 eV": 2.65}, "its_peak": {"eV": 78, "Å²": 8.75}, "BEB_rate_coefficient_for_Maxwellian_electrons_m³_per_s": {"kT = 2 eV": 2.5e-16, "kT = 3 eV": 2e-15, "kT = 5 eV": 1.2e-14, "kT = 10 eV": 6.1e-14}, "agreement": "Its first level, at 9.43 eV, is 3% above ωB97M-V's vertical ionisation energy without its spin–orbit shift. Its peak is 10% above that on Hartree–Fock's levels, and its rate at kT = 3 eV is 1% above theirs."}, "in_ωB97M-V": {"dipole_moment_D": 0.74, "mean_polarisability_Å³": 7.56}, "atoms_in_ωB97X-D3(BJ)_Å": "C 0.000 0.000 0.000; F -1.177 -0.567 0.201; F 0.550 0.307 1.162; I -0.003 1.555 -1.414", "run_times": ["ωB97X-D3(BJ) relaxations of a neutral species, with its vibrations, and its single points in four functionals and with spin–orbit coupling, and its ions at that structure, its Hartree–Fock orbitals and its dipole in small fields, in PySCF (4 atoms): 258 s on 4 vCPUs (AMD EPYC).", "ωB97X-D3(BJ) single points of a neutral and its cation, with the neutral's Hartree–Fock orbitals and G0W0 levels, in PySCF (4 atoms): 31 s on 4 vCPUs (AMD EPYC)."]}